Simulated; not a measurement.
{"formula": "Li3Ni3Sn2", "space_group": "R3m", "property": "Mössbauer parameters", "of": {"nucleus": "119Sn"}, "method": {"name": "r²SCAN", "program": "dft", "known_error": "In our tests its isomer shifts missed 27 measured ones by 0.12 mm/s on average, and its splittings were typically a quarter off, and too large for tin(II)."}, "notes": ["The parameters are for atoms at rest. Velocities are for the γ ray of 23.87 keV. The splitting has the sign of eQVzz, for the excited level's tabulated quadrupole moment Q of −132 mb (Stone, IAEA, INDC(NDS)-0833, 2021). A site's number counts its element's sites in the structure's order.", "The isomer shift is against CaSnO₃ or SnO₂, from the density at the nucleus by a straight line that is fitted to the measured shifts of 27 sites. How well it ranks similar crystals hasn't been tested.", "Spin–orbit coupling is left out, which can move the gradients at and beside Sn. In our tests it moved some heavy elements' by next to nothing, and Bi's in Bi₂Se₃ by over half."], "values": {"sites": {"Sn1": {"isomer_shift_mm_per_s": 1.5, "quadrupole_splitting_mm_per_s": -0.35, "Vzz_1e21_V_per_m2": 4.19, "asymmetry": 0, "Vzz_axis": "along c (along its bonds to Li and Ni)"}, "Sn2": {"isomer_shift_mm_per_s": 1.59, "quadrupole_splitting_mm_per_s": 0.17, "Vzz_1e21_V_per_m2": -2.01, "asymmetry": 0, "Vzz_axis": "along c (towards a neighbouring Ni)"}}, "mean_isomer_shift_mm_per_s": 1.55}, "structure": {"cell": {"a": 4.257, "c": 20.88}, "sites": [["Li", "3a", 0, 0, 0], ["Li", "3a", 0, 0, 0.1265], ["Li", "3a", 0, 0, 0.5008], ["Ni", "3a", 0, 0, 0.3743], ["Ni", "3a", 0, 0, 0.6242], ["Ni", "3a", 0, 0, 0.8777], ["Sn", "3a", 0, 0, 0.2532], ["Sn", "3a", 0, 0, 0.748]], "relaxed_in": "r²SCAN", "starting_structure": "a calculated one from the Alexandria database"}, "ground_state": {"method": "r²SCAN", "program": "dft", "energy_above_hull_meV_per_atom": 15, "magnetic_order": "none"}, "notes_on_the_results": {"notes": ["By Löwdin's projections, Sn1's valence shell holds 1.46 s and 3.46 p electrons, of which the p orbital along the axis of Vzz holds 1.13 electrons, and the two across it 1.17 each on average; Sn2's valence shell holds 1.47 s and 3.60 p electrons, of which the p orbital along the axis of Vzz holds 1.22 electrons, and the two across it 1.19 each on average. These counts move charge from anions to cations, so they compare only between sites with like neighbours, and to about 0.03 electron. In our tests an imbalance of under 0.2 electron followed the gradient poorly. In a few test crystals an s electron was worth about +3.6 mm/s of shift, and a p electron −0.4."]}, "run_times": {"this_property": ["r²SCAN single point with electric field gradients (8 atoms, 4,000 k-points): 44 s on 16 vCPUs (Intel Xeon).", "r²SCAN single point with electric field gradients (8 atoms, 1,728 k-points): 66 s on 4 vCPUs (Intel Xeon).", "r²SCAN single point (8 atoms, 864 k-points): 56 s on 4 vCPUs (Intel Xeon).", "Together these used 20 vCPU-minutes."]}}